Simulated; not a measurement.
{"formula": "Nb2Zn3Ga3", "space_group": "Pmmm", "property": "Bader charges", "method": {"name": "r²SCAN, with Bader's analysis of the density", "program": "our DFT code", "known_error": "In our tests on over 100 crystals, our DFT code's and VASP's mean charges of an element differed by 0.01 e in the median, and by about 0.3 e at most, in perchlorates, where our DFT code's match a calculation with all the electrons."}, "notes": ["A Bader charge is not an oxidation state: in a salt it's usually smaller, and in an alloy it also counts how the atoms share the space.", "Our own script averages the atoms' charges, and gives any maximum of the density on a bond between two like atoms of a non-metal or metalloid to those atoms.", "Electrons between the atoms, as in an electride, count as an atom's unless the density has a maximum there."], "values": {"mean_charges_e": {"Nb": 0.75, "Zn": -0.18, "Ga": -0.32}, "mean_basin_volumes_Å3": {"Nb": 15.5, "Zn": 14.1, "Ga": 15.8}}, "structure": {"cell": {"a": 3.873, "b": 3.928, "c": 7.949}, "sites": [["Nb", "2q", 0, 0, 0.2552], ["Zn", "1b", 0.5, 0, 0], ["Zn", "1e", 0, 0.5, 0], ["Zn", "1g", 0, 0.5, 0.5], ["Ga", "1d", 0.5, 0, 0.5], ["Ga", "2t", 0.5, 0.5, 0.2403]], "relaxed_in": "r²SCAN", "starting_structure": "a calculated one from the Alexandria database"}, "ground_state": {"method": "r²SCAN", "program": "our DFT code", "energy_above_hull_meV_per_atom": 31, "magnetic_order": "none"}, "run_times": {"this_property": ["Our DFT code, r²SCAN single point with Bader charges (8 atoms, 770 k-points): 29 s on 4 vCPUs (AMD EPYC)."]}}